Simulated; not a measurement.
{"formula": "LaMg6Ga2", "space_group": "P4/mmm", "property": "electric field gradients and quadrupole couplings", "method": {"name": "r²SCAN", "program": "dft", "known_error": "In our tests on 74 crystals, 83 quadrupole couplings of various elements lay typically 10% from the measured ones, and within 25% four times in five, though small ones can be far off."}, "notes": ["The gradients are for atoms at rest. Vzz is the tensor's principal value of largest size. A coupling is the size of eQVzz/h, for the isotope's tabulated quadrupole moment Q (Stone, IAEA, INDC(NDS)-0833, 2021). A site's number counts its element's sites in the structure's order."], "caution": "Some of these results are doubtful; see the notes after them.", "structure": {"cell": {"a": 4.447, "c": 10.361}, "sites": [["La", "1a", 0, 0, 0], ["Mg", "1b", 0, 0, 0.5], ["Mg", "1d", 0.5, 0.5, 0.5], ["Mg", "4i", 0, 0.5, 0.2784], ["Ga", "2h", 0.5, 0.5, 0.1192]], "relaxed_in": "r²SCAN", "starting_structure": "a calculated one from the Alexandria database"}, "values": {"sites": {"La": {"Vzz_1e21_V_per_m2": 5.98, "asymmetry": 0.0, "isotope": "139La", "quadrupole_coupling_size_MHz": 29.8, "highest_NQR_line_MHz": 6.38}, "Mg1": {"Vzz_1e21_V_per_m2": -0.27, "asymmetry": 0.0, "isotope": "25Mg", "quadrupole_coupling_size_MHz": 1.31, "highest_NQR_line_MHz": 0.392}, "Mg2": {"Vzz_1e21_V_per_m2": -0.04, "asymmetry": 0.0, "isotope": "25Mg", "quadrupole_coupling_size_MHz": 0.2, "highest_NQR_line_MHz": 0.06}, "Mg3": {"Vzz_1e21_V_per_m2": 0.61, "asymmetry": 0.72, "isotope": "25Mg", "quadrupole_coupling_size_MHz": 2.94, "highest_NQR_line_MHz": 0.813}, "Ga": {"Vzz_1e21_V_per_m2": 2.86, "asymmetry": 0.0, "Vzz_axis": "along c (towards a neighbouring Ga)", "isotope": "69Ga", "quadrupole_coupling_size_MHz": 11.8, "highest_NQR_line_MHz": 5.91}}}, "ground_state": {"method": "r²SCAN", "program": "dft", "energy_above_hull_meV_per_atom": 4, "magnetic_order": "none"}, "notes_on_the_results": {"notes": ["By Löwdin's projections, Ga's p orbital along the axis of Vzz holds 0.99 electrons, and the two across it 1.07 each on average. These counts move charge from anions to cations, so they compare only between sites with like neighbours, and to about 0.03 electron. In our tests an imbalance of under 0.2 electron followed the gradient poorly.", "At La, Mg1, Mg2 and Mg3, a coarser mesh of k-points may change the gradient by up to a quarter, or by 0.04 × 10²¹ V/m² where it is small."]}, "run_times": {"this_property": ["r²SCAN single point with electric field gradients (9 atoms, 1,960 k-points): 12 s on 16 vCPUs (AMD EPYC).", "r²SCAN single point with electric field gradients (9 atoms, 968 k-points): 30 s on 4 vCPUs (AMD EPYC).", "r²SCAN single point (9 atoms, 432 k-points): 18 s on 4 vCPUs (AMD EPYC).", "Together these used 6.4 vCPU-minutes."]}}